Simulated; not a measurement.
{"formula": "Cs2Rb2BeSb2", "space_group": "R-3m", "property": "Bader charges", "method": {"name": "r²SCAN+rVV10, with Bader's analysis of the density", "program": "our DFT code", "known_error": "In our tests on over 100 crystals, our DFT code's and VASP's mean charges of an element differed by 0.01 e in the median, and by about 0.3 e at most, in perchlorates, where our DFT code's match a calculation with all the electrons."}, "notes": ["A Bader charge is not an oxidation state: in a salt it's usually smaller, and in an alloy it also counts how the atoms share the space.", "Our own script averages the atoms' charges, and gives any maximum of the density on a bond between two like atoms of a non-metal or metalloid to those atoms.", "The values leave out spin–orbit coupling.", "The remaining notes are on the crystal's structure and ground state.", "The gap in r²SCAN+rVV10 is typically 20 to 30% too narrow, by our tests."], "values": {"mean_charges_e": {"Cs": 0.68, "Rb": 0.74, "Be": 1.35, "Sb": -2.1}, "mean_basin_volumes_Å3": {"Cs": 42.5, "Rb": 34.9, "Be": 6.0, "Sb": 72.3}}, "structure": {"cell": {"a": 6.311, "c": 28.237}, "sites": [["Cs", "6c", 0, 0, 0.3653], ["Rb", "6c", 0, 0, 0.2087], ["Be", "3a", 0, 0, 0], ["Sb", "6c", 0, 0, 0.0804]], "relaxed_in": "r²SCAN+rVV10", "starting_structure": "a calculated one from the Open Quantum Materials Database"}, "ground_state": {"method": "r²SCAN+rVV10", "program": "our DFT code", "energy_above_hull_meV_per_atom": 6, "magnetic_order": "none"}, "notes_on_the_results": {"notes": ["The basins leave out 6% of the cell, where the density is under 0.001 electrons per bohr³."]}, "run_times": {"this_property": ["Our DFT code, r²SCAN+rVV10 single point with Bader charges (7 atoms, 196 k-points): 29 s on 4 vCPUs (Intel Xeon)."]}}